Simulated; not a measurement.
{"series": "Trapped holes in amorphous In–Ga oxide (In:Ga = 1:2)", "what_changes": "the site", "about": "These values are gathered from the members' own records, and the series may have further members that aren't given here. A pair of members is compared in the methods that have both. The methods disagree on it if two put it in opposite orders, each by more than any stated margin, and it's otherwise too close to tell if one is within that margin. Signs are counted likewise. A percentage is null where the mean size is within the margin. Agreement between methods doesn't show that they're right.", "quantities": [{"quantity": "the level (+2/0) from the conduction edge, in eV", "methods_and_checks": ["Plane-wave PAW DFT in our DFT code, in periodic amorphous cells of about 72 metal atoms that a learned potential quenched and r²SCAN relaxed. r²SCAN found the structures, and the hybrids are single points there. DD-PBE0 has 1/ε∞ of exact exchange, and HISS is a double range-separated hybrid. Each site is an O that was chosen for having the largest share of its cell's highest filled level in r²SCAN. \"HSE06, relaxed\" is no single point, but has each structure converged again in HSE06. At each charge DFT relaxed starting structures about the site. Where a first round of those gave a form of the wanted sort, with an even number of electrons, a learned potential proposed more. The lowest form of that sort was taken, which needn't be the lowest in the cell. Where hops were searched, it then settled, step by step, into any lower minimum that it reaches with its charge kept, either over less than 0.2 eV or, if that minimum is no hop away, by a way no higher than its lowest hop. The film wasn't annealed about it. No atom comes or goes, and charge 0 is the perfect film. At +2 two O are bonded, as a peroxide. The first starts lay within about 3.5 Å of the chosen O, and were followed wherever they relaxed to. At +1 one hole is trapped, within 4.2 Å of the chosen O, and may lie on other atoms. A single hole counts as trapped if two atoms have at least 0.45 of its spin in r²SCAN, by Hirshfeld's moments. r²SCAN tends to spread a hole, and to distort the film too little about it. It may find none where a hybrid would, and the hybrids' single points may bind one too weakly. That, or a missed form, would make the correlation energy U too low. So a hole was also relaxed in HSE06 directly, with the metals pushed back from one O near the defect, and the spin set there. It began from r²SCAN's lowest minimum, or from the form with no hole, and r²SCAN's starts may include its result. In \"HSE06, relaxed\", levels and comparisons between sites take the lower of the two forms, unless that hole went over 4.2 Å away. Where it's over 0.1 eV the lower, those comparisons leave out the other methods' values that involve this charge, as a film's means always do. They leave out those values in every method where HSE06's hole didn't stay at the defect, and r²SCAN's lies over 0.2 eV above one that spread or went elsewhere. A formation energy has the Fermi level at the same method's conduction edge and has Kumagai and Oba's correction for a charge's images. A level (q/q′) is the Fermi level at which those charges' lowest forms tie. Unless they say otherwise, levels are counted from the same method's conduction edge in the perfect cell, with its atoms at rest, so a positive one is in the band. The valence edge is that cell's highest filled level, and a level under it means that the holes would rather be in the band. Two charges' forms may lie at different places, and what is calculated from both then includes the energy of that move. A site that has no such form, as one that traps nothing, has no value. At 30 sites of ten such defects in three compositions, r²SCAN's search was repeated with up to twice the starts and other random shakes. Of their 55 forms, 51 kept their energy within 0.05 eV. The other four differed by 0.3 to 0.5 eV (20 to 35% of r²SCAN's mean gap), two each way, so a search can miss a lower form. In cells four times as large, relaxed again in r²SCAN at the lower cutoff and with no new search, 55 formation energies moved by 0.13 eV, and 39 levels by 0.12 (root mean squares; both about 9% of that gap). Those of charged added O, of two holes and of two trapped electrons moved by up to 0.5. One lone hole spread further there. At the same structures, 16 r²SCAN levels differed in VASP by 0.04 eV, and 47 formation energies by 0.08 (root mean squares; 3 and 6% of that gap). From each method's conduction edge, 27 two-electron levels of added O, and of N, F or Cl in an O's place, lay on average 0.60 eV higher in r²SCAN than in the RPA with G₀W₀'s edge, and 0.42 higher in HSE06 (20 and 14% of G₀W₀'s gap). DD-PBE0's and HISS's differed from the RPA's by 2 and 4% of it (root mean squares). No energy or level of this defect in an amorphous film was compared with a measurement, so those and their trends with composition are unchecked. We found no sound measured energy of a peroxide of In, Ga or Zn. In crystals, the enthalpies of making Li₂O₂, SrO₂ and BaO₂ from their metals' oxides and O₂ were compared with measured ones, at 298 K and with r²SCAN's harmonic modes. HSE06's were too high by 0.29 eV for each added O (a root mean square; 49% of their size), which misses our bar of 0.2 eV, DD-PBE0's by 49%, HISS's by 41% and r²SCAN's by 27%. HSE06's changes between metals were off by 17% of the measured changes, within our bar of 50%. In crystalline β-Ga₂O₃ a spin resonance is put down to a hole that traps itself on one O, though that is disputed. r²SCAN's search found none there, which is a miss. HSE06's direct relaxation was added after that, and so doesn't count, but traps one, with its level 0.14 eV (3% of the gap) over the valence edge. HSE06's gap of amorphous InGaZnO₄ is 21% under measured ones, and DD-PBE0's and HISS's are 8 to 9% over."], "members": [{"member": "cell 1, site 136", "r²SCAN": -1.32, "HSE06": -1.5, "DD-PBE0": -1.95, "HISS": -1.95, "HSE06, relaxed": -1.53}, {"member": "cell 2, site 76", "r²SCAN": -1.81, "HSE06": -1.97, "DD-PBE0": -2.42, "HISS": -2.41, "HSE06, relaxed": -1.99}, {"member": "cell 3, site 147", "r²SCAN": -1.71, "HSE06": -1.91, "DD-PBE0": -2.37, "HISS": -2.42, "HSE06, relaxed": -1.93}, {"member": "cell 4, site 88", "r²SCAN": -1.58, "HSE06": -1.76, "DD-PBE0": -2.2, "HISS": -2.21, "HSE06, relaxed": -1.78}, {"member": "cell 5, site 136", "r²SCAN": -1.29, "HSE06": -1.49, "DD-PBE0": -1.94, "HISS": -1.94, "HSE06, relaxed": -1.52}, {"member": "cell 6, site 169", "r²SCAN": -1.81, "HSE06": -1.99, "DD-PBE0": -2.43, "HISS": -2.43, "HSE06, relaxed": -2.0}, {"member": "cell 7, site 83", "r²SCAN": -1.48, "HSE06": -1.69, "DD-PBE0": -2.14, "HISS": -2.2, "HSE06, relaxed": -1.71}, {"member": "cell 8, site 78", "r²SCAN": -1.68, "HSE06": -1.85, "DD-PBE0": -2.29, "HISS": -2.28, "HSE06, relaxed": -1.87}], "agreement": {"margin": 0.05, "all methods": {"on_each_member's_sign": {"agree": 8, "disagree": 0}, "on_each_pair's_order": {"agree": 22, "disagree": 0, "too_close_to_tell": 6}}, "HSE06 against r²SCAN": {"on_each_member's_sign": {"agree": 8, "disagree": 0}, "on_each_pair's_order": {"agree": 25, "disagree": 0, "too_close_to_tell": 3}, "mean_difference": -0.185, "mean_absolute_difference_as_percent_of_the_mean_size": 11.7, "mean_absolute_difference_in_changes_between_members_as_percent_of_their_mean_size": 8.1}, "DD-PBE0 against r²SCAN": {"on_each_member's_sign": {"agree": 8, "disagree": 0}, "on_each_pair's_order": {"agree": 24, "disagree": 0, "too_close_to_tell": 4}, "mean_difference": -0.633, "mean_absolute_difference_as_percent_of_the_mean_size": 39.9, "mean_absolute_difference_in_changes_between_members_as_percent_of_their_mean_size": 10.2}, "HISS against r²SCAN": {"on_each_member's_sign": {"agree": 8, "disagree": 0}, "on_each_pair's_order": {"agree": 22, "disagree": 0, "too_close_to_tell": 6}, "mean_difference": -0.645, "mean_absolute_difference_as_percent_of_the_mean_size": 40.7, "mean_absolute_difference_in_changes_between_members_as_percent_of_their_mean_size": 21.5}, "HSE06, relaxed against r²SCAN": {"on_each_member's_sign": {"agree": 8, "disagree": 0}, "on_each_pair's_order": {"agree": 25, "disagree": 0, "too_close_to_tell": 3}, "mean_difference": -0.206, "mean_absolute_difference_as_percent_of_the_mean_size": 13.0, "mean_absolute_difference_in_changes_between_members_as_percent_of_their_mean_size": 9.4}}}, {"quantity": "the level (+2/+1) from the conduction edge, in eV", "methods_and_checks": ["Plane-wave PAW DFT in our DFT code, in periodic amorphous cells of about 72 metal atoms that a learned potential quenched and r²SCAN relaxed. r²SCAN found the structures, and the hybrids are single points there. DD-PBE0 has 1/ε∞ of exact exchange, and HISS is a double range-separated hybrid. Each site is an O that was chosen for having the largest share of its cell's highest filled level in r²SCAN. \"HSE06, relaxed\" is no single point, but has each structure converged again in HSE06. At each charge DFT relaxed starting structures about the site. Where a first round of those gave a form of the wanted sort, with an even number of electrons, a learned potential proposed more. The lowest form of that sort was taken, which needn't be the lowest in the cell. Where hops were searched, it then settled, step by step, into any lower minimum that it reaches with its charge kept, either over less than 0.2 eV or, if that minimum is no hop away, by a way no higher than its lowest hop. The film wasn't annealed about it. No atom comes or goes, and charge 0 is the perfect film. At +2 two O are bonded, as a peroxide. The first starts lay within about 3.5 Å of the chosen O, and were followed wherever they relaxed to. At +1 one hole is trapped, within 4.2 Å of the chosen O, and may lie on other atoms. A single hole counts as trapped if two atoms have at least 0.45 of its spin in r²SCAN, by Hirshfeld's moments. r²SCAN tends to spread a hole, and to distort the film too little about it. It may find none where a hybrid would, and the hybrids' single points may bind one too weakly. That, or a missed form, would make the correlation energy U too low. So a hole was also relaxed in HSE06 directly, with the metals pushed back from one O near the defect, and the spin set there. It began from r²SCAN's lowest minimum, or from the form with no hole, and r²SCAN's starts may include its result. In \"HSE06, relaxed\", levels and comparisons between sites take the lower of the two forms, unless that hole went over 4.2 Å away. Where it's over 0.1 eV the lower, those comparisons leave out the other methods' values that involve this charge, as a film's means always do. They leave out those values in every method where HSE06's hole didn't stay at the defect, and r²SCAN's lies over 0.2 eV above one that spread or went elsewhere. A formation energy has the Fermi level at the same method's conduction edge and has Kumagai and Oba's correction for a charge's images. A level (q/q′) is the Fermi level at which those charges' lowest forms tie. Unless they say otherwise, levels are counted from the same method's conduction edge in the perfect cell, with its atoms at rest, so a positive one is in the band. The valence edge is that cell's highest filled level, and a level under it means that the holes would rather be in the band. Two charges' forms may lie at different places, and what is calculated from both then includes the energy of that move. A site that has no such form, as one that traps nothing, has no value. At 30 sites of ten such defects in three compositions, r²SCAN's search was repeated with up to twice the starts and other random shakes. Of their 55 forms, 51 kept their energy within 0.05 eV. The other four differed by 0.3 to 0.5 eV (20 to 35% of r²SCAN's mean gap), two each way, so a search can miss a lower form. In cells four times as large, relaxed again in r²SCAN at the lower cutoff and with no new search, 55 formation energies moved by 0.13 eV, and 39 levels by 0.12 (root mean squares; both about 9% of that gap). Those of charged added O, of two holes and of two trapped electrons moved by up to 0.5. One lone hole spread further there. At the same structures, 16 r²SCAN levels differed in VASP by 0.04 eV, and 47 formation energies by 0.08 (root mean squares; 3 and 6% of that gap). From each method's conduction edge, 27 two-electron levels of added O, and of N, F or Cl in an O's place, lay on average 0.60 eV higher in r²SCAN than in the RPA with G₀W₀'s edge, and 0.42 higher in HSE06 (20 and 14% of G₀W₀'s gap). DD-PBE0's and HISS's differed from the RPA's by 2 and 4% of it (root mean squares). No energy or level of this defect in an amorphous film was compared with a measurement, so those and their trends with composition are unchecked. We found no sound measured energy of a peroxide of In, Ga or Zn. In crystals, the enthalpies of making Li₂O₂, SrO₂ and BaO₂ from their metals' oxides and O₂ were compared with measured ones, at 298 K and with r²SCAN's harmonic modes. HSE06's were too high by 0.29 eV for each added O (a root mean square; 49% of their size), which misses our bar of 0.2 eV, DD-PBE0's by 49%, HISS's by 41% and r²SCAN's by 27%. HSE06's changes between metals were off by 17% of the measured changes, within our bar of 50%. In crystalline β-Ga₂O₃ a spin resonance is put down to a hole that traps itself on one O, though that is disputed. r²SCAN's search found none there, which is a miss. HSE06's direct relaxation was added after that, and so doesn't count, but traps one, with its level 0.14 eV (3% of the gap) over the valence edge. HSE06's gap of amorphous InGaZnO₄ is 21% under measured ones, and DD-PBE0's and HISS's are 8 to 9% over."], "members": [{"member": "cell 1, site 136", "note": "Its charges' forms lie 2.2 Å apart.", "r²SCAN": -1.0, "HSE06": -0.92, "DD-PBE0": -1.33, "HISS": -1.19, "HSE06, relaxed": -0.98}, {"member": "cell 2, site 76", "note": "Its charges' forms lie 3.7 Å apart.", "r²SCAN": -1.7, "HSE06": -1.58, "DD-PBE0": -1.97, "HISS": -1.77, "HSE06, relaxed": -1.59}, {"member": "cell 3, site 147", "r²SCAN": -1.48, "HSE06": -1.43, "DD-PBE0": -1.86, "HISS": -1.82, "HSE06, relaxed": -1.44}, {"member": "cell 4, site 88", "note": "Its charges' forms lie 4.1 Å apart.", "r²SCAN": -1.33, "HSE06": -1.32, "DD-PBE0": -1.77, "HISS": -1.75, "HSE06, relaxed": -1.35}, {"member": "cell 5, site 136", "r²SCAN": -1.25, "HSE06": -1.25, "DD-PBE0": -1.69, "HISS": -1.66, "HSE06, relaxed": -1.27}, {"member": "cell 6, site 169", "note": "Its charges' forms lie 4.4 Å apart.", "r²SCAN": -1.63, "HSE06": -1.49, "DD-PBE0": -1.9, "HISS": -1.79, "HSE06, relaxed": -1.53}, {"member": "cell 7, site 83", "r²SCAN": -1.32, "HSE06": -1.34, "DD-PBE0": -1.79, "HISS": -1.84, "HSE06, relaxed": -1.37}, {"member": "cell 8, site 78", "r²SCAN": -1.6, "HSE06": -1.62, "DD-PBE0": -2.08, "HISS": -2.1, "HSE06, relaxed": -1.63}], "agreement": {"margin": 0.05, "all methods": {"on_each_member's_sign": {"agree": 8, "disagree": 0}, "on_each_pair's_order": {"agree": 17, "disagree": 2, "too_close_to_tell": 9}}, "HSE06 against r²SCAN": {"on_each_member's_sign": {"agree": 8, "disagree": 0}, "on_each_pair's_order": {"agree": 25, "disagree": 0, "too_close_to_tell": 3}, "mean_difference": 0.045, "mean_absolute_difference_as_percent_of_the_mean_size": 3.9, "mean_absolute_difference_in_changes_between_members_as_percent_of_their_mean_size": 27.0}, "DD-PBE0 against r²SCAN": {"on_each_member's_sign": {"agree": 8, "disagree": 0}, "on_each_pair's_order": {"agree": 24, "disagree": 1, "too_close_to_tell": 3}, "mean_difference": -0.385, "mean_absolute_difference_as_percent_of_the_mean_size": 27.2, "mean_absolute_difference_in_changes_between_members_as_percent_of_their_mean_size": 36.7}, "HISS against r²SCAN": {"on_each_member's_sign": {"agree": 8, "disagree": 0}, "on_each_pair's_order": {"agree": 17, "disagree": 2, "too_close_to_tell": 9}, "mean_difference": -0.326, "mean_absolute_difference_as_percent_of_the_mean_size": 23.1, "mean_absolute_difference_in_changes_between_members_as_percent_of_their_mean_size": 72.0}, "HSE06, relaxed against r²SCAN": {"on_each_member's_sign": {"agree": 8, "disagree": 0}, "on_each_pair's_order": {"agree": 25, "disagree": 0, "too_close_to_tell": 3}, "mean_difference": 0.0187, "mean_absolute_difference_as_percent_of_the_mean_size": 3.4, "mean_absolute_difference_in_changes_between_members_as_percent_of_their_mean_size": 25.5}}}, {"quantity": "the level (+1/0) from the conduction edge, in eV", "methods_and_checks": ["Plane-wave PAW DFT in our DFT code, in periodic amorphous cells of about 72 metal atoms that a learned potential quenched and r²SCAN relaxed. r²SCAN found the structures, and the hybrids are single points there. DD-PBE0 has 1/ε∞ of exact exchange, and HISS is a double range-separated hybrid. Each site is an O that was chosen for having the largest share of its cell's highest filled level in r²SCAN. \"HSE06, relaxed\" is no single point, but has each structure converged again in HSE06. At each charge DFT relaxed starting structures about the site. Where a first round of those gave a form of the wanted sort, with an even number of electrons, a learned potential proposed more. The lowest form of that sort was taken, which needn't be the lowest in the cell. Where hops were searched, it then settled, step by step, into any lower minimum that it reaches with its charge kept, either over less than 0.2 eV or, if that minimum is no hop away, by a way no higher than its lowest hop. The film wasn't annealed about it. No atom comes or goes, and charge 0 is the perfect film. At +2 two O are bonded, as a peroxide. The first starts lay within about 3.5 Å of the chosen O, and were followed wherever they relaxed to. At +1 one hole is trapped, within 4.2 Å of the chosen O, and may lie on other atoms. A single hole counts as trapped if two atoms have at least 0.45 of its spin in r²SCAN, by Hirshfeld's moments. r²SCAN tends to spread a hole, and to distort the film too little about it. It may find none where a hybrid would, and the hybrids' single points may bind one too weakly. That, or a missed form, would make the correlation energy U too low. So a hole was also relaxed in HSE06 directly, with the metals pushed back from one O near the defect, and the spin set there. It began from r²SCAN's lowest minimum, or from the form with no hole, and r²SCAN's starts may include its result. In \"HSE06, relaxed\", levels and comparisons between sites take the lower of the two forms, unless that hole went over 4.2 Å away. Where it's over 0.1 eV the lower, those comparisons leave out the other methods' values that involve this charge, as a film's means always do. They leave out those values in every method where HSE06's hole didn't stay at the defect, and r²SCAN's lies over 0.2 eV above one that spread or went elsewhere. A formation energy has the Fermi level at the same method's conduction edge and has Kumagai and Oba's correction for a charge's images. A level (q/q′) is the Fermi level at which those charges' lowest forms tie. Unless they say otherwise, levels are counted from the same method's conduction edge in the perfect cell, with its atoms at rest, so a positive one is in the band. The valence edge is that cell's highest filled level, and a level under it means that the holes would rather be in the band. Two charges' forms may lie at different places, and what is calculated from both then includes the energy of that move. A site that has no such form, as one that traps nothing, has no value. At 30 sites of ten such defects in three compositions, r²SCAN's search was repeated with up to twice the starts and other random shakes. Of their 55 forms, 51 kept their energy within 0.05 eV. The other four differed by 0.3 to 0.5 eV (20 to 35% of r²SCAN's mean gap), two each way, so a search can miss a lower form. In cells four times as large, relaxed again in r²SCAN at the lower cutoff and with no new search, 55 formation energies moved by 0.13 eV, and 39 levels by 0.12 (root mean squares; both about 9% of that gap). Those of charged added O, of two holes and of two trapped electrons moved by up to 0.5. One lone hole spread further there. At the same structures, 16 r²SCAN levels differed in VASP by 0.04 eV, and 47 formation energies by 0.08 (root mean squares; 3 and 6% of that gap). From each method's conduction edge, 27 two-electron levels of added O, and of N, F or Cl in an O's place, lay on average 0.60 eV higher in r²SCAN than in the RPA with G₀W₀'s edge, and 0.42 higher in HSE06 (20 and 14% of G₀W₀'s gap). DD-PBE0's and HISS's differed from the RPA's by 2 and 4% of it (root mean squares). No energy or level of this defect in an amorphous film was compared with a measurement, so those and their trends with composition are unchecked. We found no sound measured energy of a peroxide of In, Ga or Zn. In crystals, the enthalpies of making Li₂O₂, SrO₂ and BaO₂ from their metals' oxides and O₂ were compared with measured ones, at 298 K and with r²SCAN's harmonic modes. HSE06's were too high by 0.29 eV for each added O (a root mean square; 49% of their size), which misses our bar of 0.2 eV, DD-PBE0's by 49%, HISS's by 41% and r²SCAN's by 27%. HSE06's changes between metals were off by 17% of the measured changes, within our bar of 50%. In crystalline β-Ga₂O₃ a spin resonance is put down to a hole that traps itself on one O, though that is disputed. r²SCAN's search found none there, which is a miss. HSE06's direct relaxation was added after that, and so doesn't count, but traps one, with its level 0.14 eV (3% of the gap) over the valence edge. HSE06's gap of amorphous InGaZnO₄ is 21% under measured ones, and DD-PBE0's and HISS's are 8 to 9% over."], "members": [{"member": "cell 1, site 136", "r²SCAN": -1.63, "HSE06": -2.08, "DD-PBE0": -2.56, "HISS": -2.71, "HSE06, relaxed": -2.08}, {"member": "cell 2, site 76", "r²SCAN": -1.91, "HSE06": -2.37, "DD-PBE0": -2.86, "HISS": -3.05, "HSE06, relaxed": -2.38}, {"member": "cell 3, site 147", "r²SCAN": -1.93, "HSE06": -2.4, "DD-PBE0": -2.88, "HISS": -3.02, "HSE06, relaxed": -2.41}, {"member": "cell 4, site 88", "r²SCAN": -1.82, "HSE06": -2.19, "DD-PBE0": -2.64, "HISS": -2.67, "HSE06, relaxed": -2.21}, {"member": "cell 5, site 136", "r²SCAN": -1.33, "HSE06": -1.73, "DD-PBE0": -2.18, "HISS": -2.22, "HSE06, relaxed": -1.77}, {"member": "cell 6, site 169", "r²SCAN": -2.0, "HSE06": -2.49, "DD-PBE0": -2.97, "HISS": -3.07, "HSE06, relaxed": -2.48}, {"member": "cell 7, site 83", "r²SCAN": -1.64, "HSE06": -2.04, "DD-PBE0": -2.5, "HISS": -2.56, "HSE06, relaxed": -2.05}, {"member": "cell 8, site 78", "r²SCAN": -1.77, "HSE06": -2.08, "DD-PBE0": -2.51, "HISS": -2.45, "HSE06, relaxed": -2.1}], "agreement": {"margin": 0.05, "all methods": {"on_each_member's_sign": {"agree": 8, "disagree": 0}, "on_each_pair's_order": {"agree": 20, "disagree": 2, "too_close_to_tell": 6}}, "HSE06 against r²SCAN": {"on_each_member's_sign": {"agree": 8, "disagree": 0}, "on_each_pair's_order": {"agree": 23, "disagree": 0, "too_close_to_tell": 5}, "mean_difference": -0.419, "mean_absolute_difference_as_percent_of_the_mean_size": 23.9, "mean_absolute_difference_in_changes_between_members_as_percent_of_their_mean_size": 28.2}, "DD-PBE0 against r²SCAN": {"on_each_member's_sign": {"agree": 8, "disagree": 0}, "on_each_pair's_order": {"agree": 23, "disagree": 0, "too_close_to_tell": 5}, "mean_difference": -0.884, "mean_absolute_difference_as_percent_of_the_mean_size": 50.4, "mean_absolute_difference_in_changes_between_members_as_percent_of_their_mean_size": 37.3}, "HISS against r²SCAN": {"on_each_member's_sign": {"agree": 8, "disagree": 0}, "on_each_pair's_order": {"agree": 20, "disagree": 2, "too_close_to_tell": 6}, "mean_difference": -0.965, "mean_absolute_difference_as_percent_of_the_mean_size": 55.0, "mean_absolute_difference_in_changes_between_members_as_percent_of_their_mean_size": 72.9}, "HSE06, relaxed against r²SCAN": {"on_each_member's_sign": {"agree": 8, "disagree": 0}, "on_each_pair's_order": {"agree": 23, "disagree": 0, "too_close_to_tell": 5}, "mean_difference": -0.431, "mean_absolute_difference_as_percent_of_the_mean_size": 24.6, "mean_absolute_difference_in_changes_between_members_as_percent_of_their_mean_size": 24.0}}}, {"quantity": "the level (+2/0) over the valence edge, in eV", "methods_and_checks": ["Plane-wave PAW DFT in our DFT code, in periodic amorphous cells of about 72 metal atoms that a learned potential quenched and r²SCAN relaxed. r²SCAN found the structures, and the hybrids are single points there. DD-PBE0 has 1/ε∞ of exact exchange, and HISS is a double range-separated hybrid. Each site is an O that was chosen for having the largest share of its cell's highest filled level in r²SCAN. \"HSE06, relaxed\" is no single point, but has each structure converged again in HSE06. At each charge DFT relaxed starting structures about the site. Where a first round of those gave a form of the wanted sort, with an even number of electrons, a learned potential proposed more. The lowest form of that sort was taken, which needn't be the lowest in the cell. Where hops were searched, it then settled, step by step, into any lower minimum that it reaches with its charge kept, either over less than 0.2 eV or, if that minimum is no hop away, by a way no higher than its lowest hop. The film wasn't annealed about it. No atom comes or goes, and charge 0 is the perfect film. At +2 two O are bonded, as a peroxide. The first starts lay within about 3.5 Å of the chosen O, and were followed wherever they relaxed to. At +1 one hole is trapped, within 4.2 Å of the chosen O, and may lie on other atoms. A single hole counts as trapped if two atoms have at least 0.45 of its spin in r²SCAN, by Hirshfeld's moments. r²SCAN tends to spread a hole, and to distort the film too little about it. It may find none where a hybrid would, and the hybrids' single points may bind one too weakly. That, or a missed form, would make the correlation energy U too low. So a hole was also relaxed in HSE06 directly, with the metals pushed back from one O near the defect, and the spin set there. It began from r²SCAN's lowest minimum, or from the form with no hole, and r²SCAN's starts may include its result. In \"HSE06, relaxed\", levels and comparisons between sites take the lower of the two forms, unless that hole went over 4.2 Å away. Where it's over 0.1 eV the lower, those comparisons leave out the other methods' values that involve this charge, as a film's means always do. They leave out those values in every method where HSE06's hole didn't stay at the defect, and r²SCAN's lies over 0.2 eV above one that spread or went elsewhere. A formation energy has the Fermi level at the same method's conduction edge and has Kumagai and Oba's correction for a charge's images. A level (q/q′) is the Fermi level at which those charges' lowest forms tie. Unless they say otherwise, levels are counted from the same method's conduction edge in the perfect cell, with its atoms at rest, so a positive one is in the band. The valence edge is that cell's highest filled level, and a level under it means that the holes would rather be in the band. Two charges' forms may lie at different places, and what is calculated from both then includes the energy of that move. A site that has no such form, as one that traps nothing, has no value. At 30 sites of ten such defects in three compositions, r²SCAN's search was repeated with up to twice the starts and other random shakes. Of their 55 forms, 51 kept their energy within 0.05 eV. The other four differed by 0.3 to 0.5 eV (20 to 35% of r²SCAN's mean gap), two each way, so a search can miss a lower form. In cells four times as large, relaxed again in r²SCAN at the lower cutoff and with no new search, 55 formation energies moved by 0.13 eV, and 39 levels by 0.12 (root mean squares; both about 9% of that gap). Those of charged added O, of two holes and of two trapped electrons moved by up to 0.5. One lone hole spread further there. At the same structures, 16 r²SCAN levels differed in VASP by 0.04 eV, and 47 formation energies by 0.08 (root mean squares; 3 and 6% of that gap). From each method's conduction edge, 27 two-electron levels of added O, and of N, F or Cl in an O's place, lay on average 0.60 eV higher in r²SCAN than in the RPA with G₀W₀'s edge, and 0.42 higher in HSE06 (20 and 14% of G₀W₀'s gap). DD-PBE0's and HISS's differed from the RPA's by 2 and 4% of it (root mean squares). No energy or level of this defect in an amorphous film was compared with a measurement, so those and their trends with composition are unchecked. We found no sound measured energy of a peroxide of In, Ga or Zn. In crystals, the enthalpies of making Li₂O₂, SrO₂ and BaO₂ from their metals' oxides and O₂ were compared with measured ones, at 298 K and with r²SCAN's harmonic modes. HSE06's were too high by 0.29 eV for each added O (a root mean square; 49% of their size), which misses our bar of 0.2 eV, DD-PBE0's by 49%, HISS's by 41% and r²SCAN's by 27%. HSE06's changes between metals were off by 17% of the measured changes, within our bar of 50%. In crystalline β-Ga₂O₃ a spin resonance is put down to a hole that traps itself on one O, though that is disputed. r²SCAN's search found none there, which is a miss. HSE06's direct relaxation was added after that, and so doesn't count, but traps one, with its level 0.14 eV (3% of the gap) over the valence edge. HSE06's gap of amorphous InGaZnO₄ is 21% under measured ones, and DD-PBE0's and HISS's are 8 to 9% over."], "members": [{"member": "cell 1, site 136", "r²SCAN": 0.4, "HSE06": 1.26, "DD-PBE0": 1.85, "HISS": 1.77, "HSE06, relaxed": 1.33}, {"member": "cell 2, site 76", "r²SCAN": 0.18, "HSE06": 1.08, "DD-PBE0": 1.66, "HISS": 1.59, "HSE06, relaxed": 1.1}, {"member": "cell 3, site 147", "r²SCAN": 0.17, "HSE06": 1.05, "DD-PBE0": 1.63, "HISS": 1.53, "HSE06, relaxed": 1.1}, {"member": "cell 4, site 88", "r²SCAN": 0.29, "HSE06": 1.2, "DD-PBE0": 1.8, "HISS": 1.74, "HSE06, relaxed": 1.22}, {"member": "cell 5, site 136", "r²SCAN": 0.54, "HSE06": 1.4, "DD-PBE0": 1.99, "HISS": 1.93, "HSE06, relaxed": 1.42}, {"member": "cell 6, site 169", "r²SCAN": 0.17, "HSE06": 1.05, "DD-PBE0": 1.63, "HISS": 1.57, "HSE06, relaxed": 1.08}, {"member": "cell 7, site 83", "r²SCAN": 0.29, "HSE06": 1.18, "DD-PBE0": 1.76, "HISS": 1.68, "HSE06, relaxed": 1.2}, {"member": "cell 8, site 78", "r²SCAN": 0.06, "HSE06": 0.96, "DD-PBE0": 1.55, "HISS": 1.51, "HSE06, relaxed": 0.97}], "agreement": {"margin": 0.05, "all methods": {"on_each_member's_sign": {"agree": 8, "disagree": 0}, "on_each_pair's_order": {"agree": 22, "disagree": 0, "too_close_to_tell": 6}}, "HSE06 against r²SCAN": {"on_each_member's_sign": {"agree": 8, "disagree": 0}, "on_each_pair's_order": {"agree": 24, "disagree": 0, "too_close_to_tell": 4}, "mean_difference": 0.885, "mean_absolute_difference_as_percent_of_the_mean_size": 337.1, "mean_absolute_difference_in_changes_between_members_as_percent_of_their_mean_size": 12.4}, "DD-PBE0 against r²SCAN": {"on_each_member's_sign": {"agree": 8, "disagree": 0}, "on_each_pair's_order": {"agree": 23, "disagree": 0, "too_close_to_tell": 5}, "mean_difference": 1.47, "mean_absolute_difference_as_percent_of_the_mean_size": 560.5, "mean_absolute_difference_in_changes_between_members_as_percent_of_their_mean_size": 13.9}, "HISS against r²SCAN": {"on_each_member's_sign": {"agree": 8, "disagree": 0}, "on_each_pair's_order": {"agree": 22, "disagree": 0, "too_close_to_tell": 6}, "mean_difference": 1.4, "mean_absolute_difference_as_percent_of_the_mean_size": 534.3, "mean_absolute_difference_in_changes_between_members_as_percent_of_their_mean_size": 22.1}, "HSE06, relaxed against r²SCAN": {"on_each_member's_sign": {"agree": 8, "disagree": 0}, "on_each_pair's_order": {"agree": 24, "disagree": 0, "too_close_to_tell": 4}, "mean_difference": 0.915, "mean_absolute_difference_as_percent_of_the_mean_size": 348.6, "mean_absolute_difference_in_changes_between_members_as_percent_of_their_mean_size": 10.4}}}, {"quantity": "the level (+2/+1) over the valence edge, in eV", "methods_and_checks": ["Plane-wave PAW DFT in our DFT code, in periodic amorphous cells of about 72 metal atoms that a learned potential quenched and r²SCAN relaxed. r²SCAN found the structures, and the hybrids are single points there. DD-PBE0 has 1/ε∞ of exact exchange, and HISS is a double range-separated hybrid. Each site is an O that was chosen for having the largest share of its cell's highest filled level in r²SCAN. \"HSE06, relaxed\" is no single point, but has each structure converged again in HSE06. At each charge DFT relaxed starting structures about the site. Where a first round of those gave a form of the wanted sort, with an even number of electrons, a learned potential proposed more. The lowest form of that sort was taken, which needn't be the lowest in the cell. Where hops were searched, it then settled, step by step, into any lower minimum that it reaches with its charge kept, either over less than 0.2 eV or, if that minimum is no hop away, by a way no higher than its lowest hop. The film wasn't annealed about it. No atom comes or goes, and charge 0 is the perfect film. At +2 two O are bonded, as a peroxide. The first starts lay within about 3.5 Å of the chosen O, and were followed wherever they relaxed to. At +1 one hole is trapped, within 4.2 Å of the chosen O, and may lie on other atoms. A single hole counts as trapped if two atoms have at least 0.45 of its spin in r²SCAN, by Hirshfeld's moments. r²SCAN tends to spread a hole, and to distort the film too little about it. It may find none where a hybrid would, and the hybrids' single points may bind one too weakly. That, or a missed form, would make the correlation energy U too low. So a hole was also relaxed in HSE06 directly, with the metals pushed back from one O near the defect, and the spin set there. It began from r²SCAN's lowest minimum, or from the form with no hole, and r²SCAN's starts may include its result. In \"HSE06, relaxed\", levels and comparisons between sites take the lower of the two forms, unless that hole went over 4.2 Å away. Where it's over 0.1 eV the lower, those comparisons leave out the other methods' values that involve this charge, as a film's means always do. They leave out those values in every method where HSE06's hole didn't stay at the defect, and r²SCAN's lies over 0.2 eV above one that spread or went elsewhere. A formation energy has the Fermi level at the same method's conduction edge and has Kumagai and Oba's correction for a charge's images. A level (q/q′) is the Fermi level at which those charges' lowest forms tie. Unless they say otherwise, levels are counted from the same method's conduction edge in the perfect cell, with its atoms at rest, so a positive one is in the band. The valence edge is that cell's highest filled level, and a level under it means that the holes would rather be in the band. Two charges' forms may lie at different places, and what is calculated from both then includes the energy of that move. A site that has no such form, as one that traps nothing, has no value. At 30 sites of ten such defects in three compositions, r²SCAN's search was repeated with up to twice the starts and other random shakes. Of their 55 forms, 51 kept their energy within 0.05 eV. The other four differed by 0.3 to 0.5 eV (20 to 35% of r²SCAN's mean gap), two each way, so a search can miss a lower form. In cells four times as large, relaxed again in r²SCAN at the lower cutoff and with no new search, 55 formation energies moved by 0.13 eV, and 39 levels by 0.12 (root mean squares; both about 9% of that gap). Those of charged added O, of two holes and of two trapped electrons moved by up to 0.5. One lone hole spread further there. At the same structures, 16 r²SCAN levels differed in VASP by 0.04 eV, and 47 formation energies by 0.08 (root mean squares; 3 and 6% of that gap). From each method's conduction edge, 27 two-electron levels of added O, and of N, F or Cl in an O's place, lay on average 0.60 eV higher in r²SCAN than in the RPA with G₀W₀'s edge, and 0.42 higher in HSE06 (20 and 14% of G₀W₀'s gap). DD-PBE0's and HISS's differed from the RPA's by 2 and 4% of it (root mean squares). No energy or level of this defect in an amorphous film was compared with a measurement, so those and their trends with composition are unchecked. We found no sound measured energy of a peroxide of In, Ga or Zn. In crystals, the enthalpies of making Li₂O₂, SrO₂ and BaO₂ from their metals' oxides and O₂ were compared with measured ones, at 298 K and with r²SCAN's harmonic modes. HSE06's were too high by 0.29 eV for each added O (a root mean square; 49% of their size), which misses our bar of 0.2 eV, DD-PBE0's by 49%, HISS's by 41% and r²SCAN's by 27%. HSE06's changes between metals were off by 17% of the measured changes, within our bar of 50%. In crystalline β-Ga₂O₃ a spin resonance is put down to a hole that traps itself on one O, though that is disputed. r²SCAN's search found none there, which is a miss. HSE06's direct relaxation was added after that, and so doesn't count, but traps one, with its level 0.14 eV (3% of the gap) over the valence edge. HSE06's gap of amorphous InGaZnO₄ is 21% under measured ones, and DD-PBE0's and HISS's are 8 to 9% over."], "members": [{"member": "cell 1, site 136", "note": "Its charges' forms lie 2.2 Å apart.", "r²SCAN": 0.71, "HSE06": 1.84, "DD-PBE0": 2.46, "HISS": 2.53, "HSE06, relaxed": 1.88}, {"member": "cell 2, site 76", "note": "Its charges' forms lie 3.7 Å apart.", "r²SCAN": 0.29, "HSE06": 1.48, "DD-PBE0": 2.11, "HISS": 2.23, "HSE06, relaxed": 1.5}, {"member": "cell 3, site 147", "r²SCAN": 0.39, "HSE06": 1.53, "DD-PBE0": 2.14, "HISS": 2.13, "HSE06, relaxed": 1.59}, {"member": "cell 4, site 88", "note": "Its charges' forms lie 4.1 Å apart.", "r²SCAN": 0.53, "HSE06": 1.64, "DD-PBE0": 2.23, "HISS": 2.2, "HSE06, relaxed": 1.65}, {"member": "cell 5, site 136", "r²SCAN": 0.58, "HSE06": 1.64, "DD-PBE0": 2.23, "HISS": 2.22, "HSE06, relaxed": 1.67}, {"member": "cell 6, site 169", "note": "Its charges' forms lie 4.4 Å apart.", "r²SCAN": 0.35, "HSE06": 1.54, "DD-PBE0": 2.17, "HISS": 2.22, "HSE06, relaxed": 1.56}, {"member": "cell 7, site 83", "r²SCAN": 0.45, "HSE06": 1.53, "DD-PBE0": 2.12, "HISS": 2.04, "HSE06, relaxed": 1.54}, {"member": "cell 8, site 78", "r²SCAN": 0.14, "HSE06": 1.19, "DD-PBE0": 1.76, "HISS": 1.69, "HSE06, relaxed": 1.21}], "agreement": {"margin": 0.05, "all methods": {"on_each_member's_sign": {"agree": 8, "disagree": 0}, "on_each_pair's_order": {"agree": 17, "disagree": 4, "too_close_to_tell": 7}}, "HSE06 against r²SCAN": {"on_each_member's_sign": {"agree": 8, "disagree": 0}, "on_each_pair's_order": {"agree": 22, "disagree": 0, "too_close_to_tell": 6}, "mean_difference": 1.12, "mean_absolute_difference_as_percent_of_the_mean_size": 260.2, "mean_absolute_difference_in_changes_between_members_as_percent_of_their_mean_size": 30.3}, "DD-PBE0 against r²SCAN": {"on_each_member's_sign": {"agree": 8, "disagree": 0}, "on_each_pair's_order": {"agree": 22, "disagree": 0, "too_close_to_tell": 6}, "mean_difference": 1.72, "mean_absolute_difference_as_percent_of_the_mean_size": 400.6, "mean_absolute_difference_in_changes_between_members_as_percent_of_their_mean_size": 42.1}, "HISS against r²SCAN": {"on_each_member's_sign": {"agree": 8, "disagree": 0}, "on_each_pair's_order": {"agree": 17, "disagree": 4, "too_close_to_tell": 7}, "mean_difference": 1.73, "mean_absolute_difference_as_percent_of_the_mean_size": 401.7, "mean_absolute_difference_in_changes_between_members_as_percent_of_their_mean_size": 78.5}, "HSE06, relaxed against r²SCAN": {"on_each_member's_sign": {"agree": 8, "disagree": 0}, "on_each_pair's_order": {"agree": 23, "disagree": 0, "too_close_to_tell": 5}, "mean_difference": 1.15, "mean_absolute_difference_as_percent_of_the_mean_size": 266.3, "mean_absolute_difference_in_changes_between_members_as_percent_of_their_mean_size": 32.5}}}, {"quantity": "the level (+1/0) over the valence edge, in eV", "methods_and_checks": ["Plane-wave PAW DFT in our DFT code, in periodic amorphous cells of about 72 metal atoms that a learned potential quenched and r²SCAN relaxed. r²SCAN found the structures, and the hybrids are single points there. DD-PBE0 has 1/ε∞ of exact exchange, and HISS is a double range-separated hybrid. Each site is an O that was chosen for having the largest share of its cell's highest filled level in r²SCAN. \"HSE06, relaxed\" is no single point, but has each structure converged again in HSE06. At each charge DFT relaxed starting structures about the site. Where a first round of those gave a form of the wanted sort, with an even number of electrons, a learned potential proposed more. The lowest form of that sort was taken, which needn't be the lowest in the cell. Where hops were searched, it then settled, step by step, into any lower minimum that it reaches with its charge kept, either over less than 0.2 eV or, if that minimum is no hop away, by a way no higher than its lowest hop. The film wasn't annealed about it. No atom comes or goes, and charge 0 is the perfect film. At +2 two O are bonded, as a peroxide. The first starts lay within about 3.5 Å of the chosen O, and were followed wherever they relaxed to. At +1 one hole is trapped, within 4.2 Å of the chosen O, and may lie on other atoms. A single hole counts as trapped if two atoms have at least 0.45 of its spin in r²SCAN, by Hirshfeld's moments. r²SCAN tends to spread a hole, and to distort the film too little about it. It may find none where a hybrid would, and the hybrids' single points may bind one too weakly. That, or a missed form, would make the correlation energy U too low. So a hole was also relaxed in HSE06 directly, with the metals pushed back from one O near the defect, and the spin set there. It began from r²SCAN's lowest minimum, or from the form with no hole, and r²SCAN's starts may include its result. In \"HSE06, relaxed\", levels and comparisons between sites take the lower of the two forms, unless that hole went over 4.2 Å away. Where it's over 0.1 eV the lower, those comparisons leave out the other methods' values that involve this charge, as a film's means always do. They leave out those values in every method where HSE06's hole didn't stay at the defect, and r²SCAN's lies over 0.2 eV above one that spread or went elsewhere. A formation energy has the Fermi level at the same method's conduction edge and has Kumagai and Oba's correction for a charge's images. A level (q/q′) is the Fermi level at which those charges' lowest forms tie. Unless they say otherwise, levels are counted from the same method's conduction edge in the perfect cell, with its atoms at rest, so a positive one is in the band. The valence edge is that cell's highest filled level, and a level under it means that the holes would rather be in the band. Two charges' forms may lie at different places, and what is calculated from both then includes the energy of that move. A site that has no such form, as one that traps nothing, has no value. At 30 sites of ten such defects in three compositions, r²SCAN's search was repeated with up to twice the starts and other random shakes. Of their 55 forms, 51 kept their energy within 0.05 eV. The other four differed by 0.3 to 0.5 eV (20 to 35% of r²SCAN's mean gap), two each way, so a search can miss a lower form. In cells four times as large, relaxed again in r²SCAN at the lower cutoff and with no new search, 55 formation energies moved by 0.13 eV, and 39 levels by 0.12 (root mean squares; both about 9% of that gap). Those of charged added O, of two holes and of two trapped electrons moved by up to 0.5. One lone hole spread further there. At the same structures, 16 r²SCAN levels differed in VASP by 0.04 eV, and 47 formation energies by 0.08 (root mean squares; 3 and 6% of that gap). From each method's conduction edge, 27 two-electron levels of added O, and of N, F or Cl in an O's place, lay on average 0.60 eV higher in r²SCAN than in the RPA with G₀W₀'s edge, and 0.42 higher in HSE06 (20 and 14% of G₀W₀'s gap). DD-PBE0's and HISS's differed from the RPA's by 2 and 4% of it (root mean squares). No energy or level of this defect in an amorphous film was compared with a measurement, so those and their trends with composition are unchecked. We found no sound measured energy of a peroxide of In, Ga or Zn. In crystals, the enthalpies of making Li₂O₂, SrO₂ and BaO₂ from their metals' oxides and O₂ were compared with measured ones, at 298 K and with r²SCAN's harmonic modes. HSE06's were too high by 0.29 eV for each added O (a root mean square; 49% of their size), which misses our bar of 0.2 eV, DD-PBE0's by 49%, HISS's by 41% and r²SCAN's by 27%. HSE06's changes between metals were off by 17% of the measured changes, within our bar of 50%. In crystalline β-Ga₂O₃ a spin resonance is put down to a hole that traps itself on one O, though that is disputed. r²SCAN's search found none there, which is a miss. HSE06's direct relaxation was added after that, and so doesn't count, but traps one, with its level 0.14 eV (3% of the gap) over the valence edge. HSE06's gap of amorphous InGaZnO₄ is 21% under measured ones, and DD-PBE0's and HISS's are 8 to 9% over."], "members": [{"member": "cell 1, site 136", "r²SCAN": 0.08, "HSE06": 0.69, "DD-PBE0": 1.23, "HISS": 1.01, "HSE06, relaxed": 0.78}, {"member": "cell 2, site 76", "r²SCAN": 0.08, "HSE06": 0.68, "DD-PBE0": 1.22, "HISS": 0.96, "HSE06, relaxed": 0.7}, {"member": "cell 3, site 147", "r²SCAN": -0.05, "HSE06": 0.56, "DD-PBE0": 1.12, "HISS": 0.94, "HSE06, relaxed": 0.62}, {"member": "cell 4, site 88", "r²SCAN": 0.04, "HSE06": 0.77, "DD-PBE0": 1.36, "HISS": 1.28, "HSE06, relaxed": 0.79}, {"member": "cell 5, site 136", "r²SCAN": 0.5, "HSE06": 1.15, "DD-PBE0": 1.74, "HISS": 1.65, "HSE06, relaxed": 1.17}, {"member": "cell 6, site 169", "r²SCAN": -0.02, "HSE06": 0.55, "DD-PBE0": 1.09, "HISS": 0.93, "HSE06, relaxed": 0.61}, {"member": "cell 7, site 83", "r²SCAN": 0.13, "HSE06": 0.83, "DD-PBE0": 1.41, "HISS": 1.31, "HSE06, relaxed": 0.86}, {"member": "cell 8, site 78", "r²SCAN": -0.03, "HSE06": 0.72, "DD-PBE0": 1.34, "HISS": 1.33, "HSE06, relaxed": 0.74}], "agreement": {"margin": 0.05, "all methods": {"on_each_member's_sign": {"agree": 4, "disagree": 0, "too_close_to_tell": 4}, "on_each_pair's_order": {"agree": 13, "disagree": 2, "too_close_to_tell": 13}}, "HSE06 against r²SCAN": {"on_each_member's_sign": {"agree": 4, "disagree": 0, "too_close_to_tell": 4}, "on_each_pair's_order": {"agree": 17, "disagree": 0, "too_close_to_tell": 11}, "mean_difference": 0.652, "mean_absolute_difference_as_percent_of_the_mean_size": 561.3, "mean_absolute_difference_in_changes_between_members_as_percent_of_their_mean_size": 44.5}, "DD-PBE0 against r²SCAN": {"on_each_member's_sign": {"agree": 4, "disagree": 0, "too_close_to_tell": 4}, "on_each_pair's_order": {"agree": 16, "disagree": 2, "too_close_to_tell": 10}, "mean_difference": 1.22, "mean_absolute_difference_as_percent_of_the_mean_size": 1051.6, "mean_absolute_difference_in_changes_between_members_as_percent_of_their_mean_size": 63.7}, "HISS against r²SCAN": {"on_each_member's_sign": {"agree": 4, "disagree": 0, "too_close_to_tell": 4}, "on_each_pair's_order": {"agree": 13, "disagree": 2, "too_close_to_tell": 13}, "mean_difference": 1.08, "mean_absolute_difference_as_percent_of_the_mean_size": 933.3, "mean_absolute_difference_in_changes_between_members_as_percent_of_their_mean_size": 115.4}, "HSE06, relaxed against r²SCAN": {"on_each_member's_sign": {"agree": 4, "disagree": 0, "too_close_to_tell": 4}, "on_each_pair's_order": {"agree": 17, "disagree": 0, "too_close_to_tell": 11}, "mean_difference": 0.693, "mean_absolute_difference_as_percent_of_the_mean_size": 595.7, "mean_absolute_difference_in_changes_between_members_as_percent_of_their_mean_size": 37.3}}}, {"quantity": "the correlation energy U, which is the second electron's level less the first's, in eV", "methods_and_checks": ["Plane-wave PAW DFT in our DFT code, in periodic amorphous cells of about 72 metal atoms that a learned potential quenched and r²SCAN relaxed. r²SCAN found the structures, and the hybrids are single points there. DD-PBE0 has 1/ε∞ of exact exchange, and HISS is a double range-separated hybrid. Each site is an O that was chosen for having the largest share of its cell's highest filled level in r²SCAN. \"HSE06, relaxed\" is no single point, but has each structure converged again in HSE06. At each charge DFT relaxed starting structures about the site. Where a first round of those gave a form of the wanted sort, with an even number of electrons, a learned potential proposed more. The lowest form of that sort was taken, which needn't be the lowest in the cell. Where hops were searched, it then settled, step by step, into any lower minimum that it reaches with its charge kept, either over less than 0.2 eV or, if that minimum is no hop away, by a way no higher than its lowest hop. The film wasn't annealed about it. No atom comes or goes, and charge 0 is the perfect film. At +2 two O are bonded, as a peroxide. The first starts lay within about 3.5 Å of the chosen O, and were followed wherever they relaxed to. At +1 one hole is trapped, within 4.2 Å of the chosen O, and may lie on other atoms. A single hole counts as trapped if two atoms have at least 0.45 of its spin in r²SCAN, by Hirshfeld's moments. r²SCAN tends to spread a hole, and to distort the film too little about it. It may find none where a hybrid would, and the hybrids' single points may bind one too weakly. That, or a missed form, would make the correlation energy U too low. So a hole was also relaxed in HSE06 directly, with the metals pushed back from one O near the defect, and the spin set there. It began from r²SCAN's lowest minimum, or from the form with no hole, and r²SCAN's starts may include its result. In \"HSE06, relaxed\", levels and comparisons between sites take the lower of the two forms, unless that hole went over 4.2 Å away. Where it's over 0.1 eV the lower, those comparisons leave out the other methods' values that involve this charge, as a film's means always do. They leave out those values in every method where HSE06's hole didn't stay at the defect, and r²SCAN's lies over 0.2 eV above one that spread or went elsewhere. A formation energy has the Fermi level at the same method's conduction edge and has Kumagai and Oba's correction for a charge's images. A level (q/q′) is the Fermi level at which those charges' lowest forms tie. Unless they say otherwise, levels are counted from the same method's conduction edge in the perfect cell, with its atoms at rest, so a positive one is in the band. The valence edge is that cell's highest filled level, and a level under it means that the holes would rather be in the band. Two charges' forms may lie at different places, and what is calculated from both then includes the energy of that move. A site that has no such form, as one that traps nothing, has no value. At 30 sites of ten such defects in three compositions, r²SCAN's search was repeated with up to twice the starts and other random shakes. Of their 55 forms, 51 kept their energy within 0.05 eV. The other four differed by 0.3 to 0.5 eV (20 to 35% of r²SCAN's mean gap), two each way, so a search can miss a lower form. In cells four times as large, relaxed again in r²SCAN at the lower cutoff and with no new search, 55 formation energies moved by 0.13 eV, and 39 levels by 0.12 (root mean squares; both about 9% of that gap). Those of charged added O, of two holes and of two trapped electrons moved by up to 0.5. One lone hole spread further there. At the same structures, 16 r²SCAN levels differed in VASP by 0.04 eV, and 47 formation energies by 0.08 (root mean squares; 3 and 6% of that gap). From each method's conduction edge, 27 two-electron levels of added O, and of N, F or Cl in an O's place, lay on average 0.60 eV higher in r²SCAN than in the RPA with G₀W₀'s edge, and 0.42 higher in HSE06 (20 and 14% of G₀W₀'s gap). DD-PBE0's and HISS's differed from the RPA's by 2 and 4% of it (root mean squares). No energy or level of this defect in an amorphous film was compared with a measurement, so those and their trends with composition are unchecked. We found no sound measured energy of a peroxide of In, Ga or Zn. In crystals, the enthalpies of making Li₂O₂, SrO₂ and BaO₂ from their metals' oxides and O₂ were compared with measured ones, at 298 K and with r²SCAN's harmonic modes. HSE06's were too high by 0.29 eV for each added O (a root mean square; 49% of their size), which misses our bar of 0.2 eV, DD-PBE0's by 49%, HISS's by 41% and r²SCAN's by 27%. HSE06's changes between metals were off by 17% of the measured changes, within our bar of 50%. In crystalline β-Ga₂O₃ a spin resonance is put down to a hole that traps itself on one O, though that is disputed. r²SCAN's search found none there, which is a miss. HSE06's direct relaxation was added after that, and so doesn't count, but traps one, with its level 0.14 eV (3% of the gap) over the valence edge. HSE06's gap of amorphous InGaZnO₄ is 21% under measured ones, and DD-PBE0's and HISS's are 8 to 9% over."], "members": [{"member": "cell 1, site 136", "note": "Its charges' forms lie 2.2 Å apart.", "r²SCAN": -0.64, "HSE06": -1.15, "DD-PBE0": -1.23, "HISS": -1.51, "HSE06, relaxed": -1.1}, {"member": "cell 2, site 76", "note": "Its charges' forms lie 3.7 Å apart.", "r²SCAN": -0.21, "HSE06": -0.8, "DD-PBE0": -0.89, "HISS": -1.27, "HSE06, relaxed": -0.79}, {"member": "cell 3, site 147", "r²SCAN": -0.44, "HSE06": -0.97, "DD-PBE0": -1.02, "HISS": -1.2, "HSE06, relaxed": -0.97}, {"member": "cell 4, site 88", "note": "Its charges' forms lie 4.1 Å apart.", "r²SCAN": -0.49, "HSE06": -0.87, "DD-PBE0": -0.87, "HISS": -0.92, "HSE06, relaxed": -0.86}, {"member": "cell 5, site 136", "r²SCAN": -0.08, "HSE06": -0.48, "DD-PBE0": -0.5, "HISS": -0.56, "HSE06, relaxed": -0.5}, {"member": "cell 6, site 169", "note": "Its charges' forms lie 4.4 Å apart.", "r²SCAN": -0.37, "HSE06": -1.0, "DD-PBE0": -1.07, "HISS": -1.29, "HSE06, relaxed": -0.95}, {"member": "cell 7, site 83", "r²SCAN": -0.32, "HSE06": -0.7, "DD-PBE0": -0.71, "HISS": -0.73, "HSE06, relaxed": -0.68}, {"member": "cell 8, site 78", "r²SCAN": -0.17, "HSE06": -0.46, "DD-PBE0": -0.42, "HISS": -0.36, "HSE06, relaxed": -0.47}], "agreement": {"margin": 0.05, "all methods": {"on_each_member's_sign": {"agree": 8, "disagree": 0}, "on_each_pair's_order": {"agree": 18, "disagree": 6, "too_close_to_tell": 4}}, "HSE06 against r²SCAN": {"on_each_member's_sign": {"agree": 8, "disagree": 0}, "on_each_pair's_order": {"agree": 21, "disagree": 2, "too_close_to_tell": 5}, "mean_difference": -0.464, "mean_absolute_difference_as_percent_of_the_mean_size": 136.4, "mean_absolute_difference_in_changes_between_members_as_percent_of_their_mean_size": 63.7}, "DD-PBE0 against r²SCAN": {"on_each_member's_sign": {"agree": 8, "disagree": 0}, "on_each_pair's_order": {"agree": 20, "disagree": 3, "too_close_to_tell": 5}, "mean_difference": -0.499, "mean_absolute_difference_as_percent_of_the_mean_size": 146.7, "mean_absolute_difference_in_changes_between_members_as_percent_of_their_mean_size": 86.4}, "HISS against r²SCAN": {"on_each_member's_sign": {"agree": 8, "disagree": 0}, "on_each_pair's_order": {"agree": 18, "disagree": 6, "too_close_to_tell": 4}, "mean_difference": -0.64, "mean_absolute_difference_as_percent_of_the_mean_size": 188.2, "mean_absolute_difference_in_changes_between_members_as_percent_of_their_mean_size": 163.6}, "HSE06, relaxed against r²SCAN": {"on_each_member's_sign": {"agree": 8, "disagree": 0}, "on_each_pair's_order": {"agree": 21, "disagree": 2, "too_close_to_tell": 5}, "mean_difference": -0.45, "mean_absolute_difference_as_percent_of_the_mean_size": 132.4, "mean_absolute_difference_in_changes_between_members_as_percent_of_their_mean_size": 57.2}}}, {"quantity": "the formation energy at charge +2, in eV", "methods_and_checks": ["Plane-wave PAW DFT in our DFT code, in periodic amorphous cells of about 72 metal atoms that a learned potential quenched and r²SCAN relaxed. r²SCAN found the structures, and the hybrids are single points there. DD-PBE0 has 1/ε∞ of exact exchange, and HISS is a double range-separated hybrid. Each site is an O that was chosen for having the largest share of its cell's highest filled level in r²SCAN. \"HSE06, relaxed\" is no single point, but has each structure converged again in HSE06. At each charge DFT relaxed starting structures about the site. Where a first round of those gave a form of the wanted sort, with an even number of electrons, a learned potential proposed more. The lowest form of that sort was taken, which needn't be the lowest in the cell. Where hops were searched, it then settled, step by step, into any lower minimum that it reaches with its charge kept, either over less than 0.2 eV or, if that minimum is no hop away, by a way no higher than its lowest hop. The film wasn't annealed about it. No atom comes or goes, and charge 0 is the perfect film. At +2 two O are bonded, as a peroxide. The first starts lay within about 3.5 Å of the chosen O, and were followed wherever they relaxed to. At +1 one hole is trapped, within 4.2 Å of the chosen O, and may lie on other atoms. A single hole counts as trapped if two atoms have at least 0.45 of its spin in r²SCAN, by Hirshfeld's moments. r²SCAN tends to spread a hole, and to distort the film too little about it. It may find none where a hybrid would, and the hybrids' single points may bind one too weakly. That, or a missed form, would make the correlation energy U too low. So a hole was also relaxed in HSE06 directly, with the metals pushed back from one O near the defect, and the spin set there. It began from r²SCAN's lowest minimum, or from the form with no hole, and r²SCAN's starts may include its result. In \"HSE06, relaxed\", levels and comparisons between sites take the lower of the two forms, unless that hole went over 4.2 Å away. Where it's over 0.1 eV the lower, those comparisons leave out the other methods' values that involve this charge, as a film's means always do. They leave out those values in every method where HSE06's hole didn't stay at the defect, and r²SCAN's lies over 0.2 eV above one that spread or went elsewhere. A formation energy has the Fermi level at the same method's conduction edge and has Kumagai and Oba's correction for a charge's images. A level (q/q′) is the Fermi level at which those charges' lowest forms tie. Unless they say otherwise, levels are counted from the same method's conduction edge in the perfect cell, with its atoms at rest, so a positive one is in the band. The valence edge is that cell's highest filled level, and a level under it means that the holes would rather be in the band. Two charges' forms may lie at different places, and what is calculated from both then includes the energy of that move. A site that has no such form, as one that traps nothing, has no value. At 30 sites of ten such defects in three compositions, r²SCAN's search was repeated with up to twice the starts and other random shakes. Of their 55 forms, 51 kept their energy within 0.05 eV. The other four differed by 0.3 to 0.5 eV (20 to 35% of r²SCAN's mean gap), two each way, so a search can miss a lower form. In cells four times as large, relaxed again in r²SCAN at the lower cutoff and with no new search, 55 formation energies moved by 0.13 eV, and 39 levels by 0.12 (root mean squares; both about 9% of that gap). Those of charged added O, of two holes and of two trapped electrons moved by up to 0.5. One lone hole spread further there. At the same structures, 16 r²SCAN levels differed in VASP by 0.04 eV, and 47 formation energies by 0.08 (root mean squares; 3 and 6% of that gap). From each method's conduction edge, 27 two-electron levels of added O, and of N, F or Cl in an O's place, lay on average 0.60 eV higher in r²SCAN than in the RPA with G₀W₀'s edge, and 0.42 higher in HSE06 (20 and 14% of G₀W₀'s gap). DD-PBE0's and HISS's differed from the RPA's by 2 and 4% of it (root mean squares). No energy or level of this defect in an amorphous film was compared with a measurement, so those and their trends with composition are unchecked. We found no sound measured energy of a peroxide of In, Ga or Zn. In crystals, the enthalpies of making Li₂O₂, SrO₂ and BaO₂ from their metals' oxides and O₂ were compared with measured ones, at 298 K and with r²SCAN's harmonic modes. HSE06's were too high by 0.29 eV for each added O (a root mean square; 49% of their size), which misses our bar of 0.2 eV, DD-PBE0's by 49%, HISS's by 41% and r²SCAN's by 27%. HSE06's changes between metals were off by 17% of the measured changes, within our bar of 50%. In crystalline β-Ga₂O₃ a spin resonance is put down to a hole that traps itself on one O, though that is disputed. r²SCAN's search found none there, which is a miss. HSE06's direct relaxation was added after that, and so doesn't count, but traps one, with its level 0.14 eV (3% of the gap) over the valence edge. HSE06's gap of amorphous InGaZnO₄ is 21% under measured ones, and DD-PBE0's and HISS's are 8 to 9% over."], "members": [{"member": "cell 1, site 136", "r²SCAN": 2.63, "HSE06": 3.0, "DD-PBE0": 3.89, "HISS": 3.9, "HSE06, relaxed": 3.06}, {"member": "cell 2, site 76", "r²SCAN": 3.61, "HSE06": 3.95, "DD-PBE0": 4.84, "HISS": 4.82, "HSE06, relaxed": 3.97}, {"member": "cell 3, site 147", "r²SCAN": 3.41, "HSE06": 3.83, "DD-PBE0": 4.74, "HISS": 4.84, "HSE06, relaxed": 3.85}, {"member": "cell 4, site 88", "r²SCAN": 3.15, "HSE06": 3.51, "DD-PBE0": 4.41, "HISS": 4.42, "HSE06, relaxed": 3.57}, {"member": "cell 5, site 136", "r²SCAN": 2.58, "HSE06": 2.98, "DD-PBE0": 3.87, "HISS": 3.88, "HSE06, relaxed": 3.04}, {"member": "cell 6, site 169", "r²SCAN": 3.63, "HSE06": 3.98, "DD-PBE0": 4.87, "HISS": 4.86, "HSE06, relaxed": 4.01}, {"member": "cell 7, site 83", "r²SCAN": 2.96, "HSE06": 3.37, "DD-PBE0": 4.29, "HISS": 4.4, "HSE06, relaxed": 3.41}, {"member": "cell 8, site 78", "r²SCAN": 3.37, "HSE06": 3.7, "DD-PBE0": 4.59, "HISS": 4.55, "HSE06, relaxed": 3.74}], "agreement": {"margin": 0.05, "all methods": {"on_each_member's_sign": {"agree": 8, "disagree": 0}, "on_each_pair's_order": {"agree": 22, "disagree": 0, "too_close_to_tell": 6}}, "HSE06 against r²SCAN": {"on_each_member's_sign": {"agree": 8, "disagree": 0}, "on_each_pair's_order": {"agree": 25, "disagree": 0, "too_close_to_tell": 3}, "mean_difference": 0.373, "mean_absolute_difference_as_percent_of_the_mean_size": 11.8, "mean_absolute_difference_in_changes_between_members_as_percent_of_their_mean_size": 8.2}, "DD-PBE0 against r²SCAN": {"on_each_member's_sign": {"agree": 8, "disagree": 0}, "on_each_pair's_order": {"agree": 25, "disagree": 0, "too_close_to_tell": 3}, "mean_difference": 1.27, "mean_absolute_difference_as_percent_of_the_mean_size": 40.1, "mean_absolute_difference_in_changes_between_members_as_percent_of_their_mean_size": 10.3}, "HISS against r²SCAN": {"on_each_member's_sign": {"agree": 8, "disagree": 0}, "on_each_pair's_order": {"agree": 22, "disagree": 0, "too_close_to_tell": 6}, "mean_difference": 1.29, "mean_absolute_difference_as_percent_of_the_mean_size": 40.8, "mean_absolute_difference_in_changes_between_members_as_percent_of_their_mean_size": 22.6}, "HSE06, relaxed against r²SCAN": {"on_each_member's_sign": {"agree": 8, "disagree": 0}, "on_each_pair's_order": {"agree": 25, "disagree": 0, "too_close_to_tell": 3}, "mean_difference": 0.414, "mean_absolute_difference_as_percent_of_the_mean_size": 13.1, "mean_absolute_difference_in_changes_between_members_as_percent_of_their_mean_size": 9.3}}}, {"quantity": "the formation energy at charge +1, in eV", "methods_and_checks": ["Plane-wave PAW DFT in our DFT code, in periodic amorphous cells of about 72 metal atoms that a learned potential quenched and r²SCAN relaxed. r²SCAN found the structures, and the hybrids are single points there. DD-PBE0 has 1/ε∞ of exact exchange, and HISS is a double range-separated hybrid. Each site is an O that was chosen for having the largest share of its cell's highest filled level in r²SCAN. \"HSE06, relaxed\" is no single point, but has each structure converged again in HSE06. At each charge DFT relaxed starting structures about the site. Where a first round of those gave a form of the wanted sort, with an even number of electrons, a learned potential proposed more. The lowest form of that sort was taken, which needn't be the lowest in the cell. Where hops were searched, it then settled, step by step, into any lower minimum that it reaches with its charge kept, either over less than 0.2 eV or, if that minimum is no hop away, by a way no higher than its lowest hop. The film wasn't annealed about it. No atom comes or goes, and charge 0 is the perfect film. At +2 two O are bonded, as a peroxide. The first starts lay within about 3.5 Å of the chosen O, and were followed wherever they relaxed to. At +1 one hole is trapped, within 4.2 Å of the chosen O, and may lie on other atoms. A single hole counts as trapped if two atoms have at least 0.45 of its spin in r²SCAN, by Hirshfeld's moments. r²SCAN tends to spread a hole, and to distort the film too little about it. It may find none where a hybrid would, and the hybrids' single points may bind one too weakly. That, or a missed form, would make the correlation energy U too low. So a hole was also relaxed in HSE06 directly, with the metals pushed back from one O near the defect, and the spin set there. It began from r²SCAN's lowest minimum, or from the form with no hole, and r²SCAN's starts may include its result. In \"HSE06, relaxed\", levels and comparisons between sites take the lower of the two forms, unless that hole went over 4.2 Å away. Where it's over 0.1 eV the lower, those comparisons leave out the other methods' values that involve this charge, as a film's means always do. They leave out those values in every method where HSE06's hole didn't stay at the defect, and r²SCAN's lies over 0.2 eV above one that spread or went elsewhere. A formation energy has the Fermi level at the same method's conduction edge and has Kumagai and Oba's correction for a charge's images. A level (q/q′) is the Fermi level at which those charges' lowest forms tie. Unless they say otherwise, levels are counted from the same method's conduction edge in the perfect cell, with its atoms at rest, so a positive one is in the band. The valence edge is that cell's highest filled level, and a level under it means that the holes would rather be in the band. Two charges' forms may lie at different places, and what is calculated from both then includes the energy of that move. A site that has no such form, as one that traps nothing, has no value. At 30 sites of ten such defects in three compositions, r²SCAN's search was repeated with up to twice the starts and other random shakes. Of their 55 forms, 51 kept their energy within 0.05 eV. The other four differed by 0.3 to 0.5 eV (20 to 35% of r²SCAN's mean gap), two each way, so a search can miss a lower form. In cells four times as large, relaxed again in r²SCAN at the lower cutoff and with no new search, 55 formation energies moved by 0.13 eV, and 39 levels by 0.12 (root mean squares; both about 9% of that gap). Those of charged added O, of two holes and of two trapped electrons moved by up to 0.5. One lone hole spread further there. At the same structures, 16 r²SCAN levels differed in VASP by 0.04 eV, and 47 formation energies by 0.08 (root mean squares; 3 and 6% of that gap). From each method's conduction edge, 27 two-electron levels of added O, and of N, F or Cl in an O's place, lay on average 0.60 eV higher in r²SCAN than in the RPA with G₀W₀'s edge, and 0.42 higher in HSE06 (20 and 14% of G₀W₀'s gap). DD-PBE0's and HISS's differed from the RPA's by 2 and 4% of it (root mean squares). No energy or level of this defect in an amorphous film was compared with a measurement, so those and their trends with composition are unchecked. We found no sound measured energy of a peroxide of In, Ga or Zn. In crystals, the enthalpies of making Li₂O₂, SrO₂ and BaO₂ from their metals' oxides and O₂ were compared with measured ones, at 298 K and with r²SCAN's harmonic modes. HSE06's were too high by 0.29 eV for each added O (a root mean square; 49% of their size), which misses our bar of 0.2 eV, DD-PBE0's by 49%, HISS's by 41% and r²SCAN's by 27%. HSE06's changes between metals were off by 17% of the measured changes, within our bar of 50%. In crystalline β-Ga₂O₃ a spin resonance is put down to a hole that traps itself on one O, though that is disputed. r²SCAN's search found none there, which is a miss. HSE06's direct relaxation was added after that, and so doesn't count, but traps one, with its level 0.14 eV (3% of the gap) over the valence edge. HSE06's gap of amorphous InGaZnO₄ is 21% under measured ones, and DD-PBE0's and HISS's are 8 to 9% over."], "members": [{"member": "cell 1, site 136", "r²SCAN": 1.63, "HSE06": 2.08, "DD-PBE0": 2.56, "HISS": 2.71, "HSE06, relaxed": 2.08}, {"member": "cell 2, site 76", "r²SCAN": 1.91, "HSE06": 2.37, "DD-PBE0": 2.86, "HISS": 3.05, "HSE06, relaxed": 2.38}, {"member": "cell 3, site 147", "r²SCAN": 1.93, "HSE06": 2.4, "DD-PBE0": 2.88, "HISS": 3.02, "HSE06, relaxed": 2.41}, {"member": "cell 4, site 88", "r²SCAN": 1.82, "HSE06": 2.19, "DD-PBE0": 2.64, "HISS": 2.67, "HSE06, relaxed": 2.21}, {"member": "cell 5, site 136", "r²SCAN": 1.33, "HSE06": 1.73, "DD-PBE0": 2.18, "HISS": 2.22, "HSE06, relaxed": 1.77}, {"member": "cell 6, site 169", "r²SCAN": 2.0, "HSE06": 2.49, "DD-PBE0": 2.97, "HISS": 3.07, "HSE06, relaxed": 2.48}, {"member": "cell 7, site 83", "r²SCAN": 1.64, "HSE06": 2.04, "DD-PBE0": 2.5, "HISS": 2.56, "HSE06, relaxed": 2.05}, {"member": "cell 8, site 78", "r²SCAN": 1.77, "HSE06": 2.08, "DD-PBE0": 2.51, "HISS": 2.45, "HSE06, relaxed": 2.1}], "agreement": {"margin": 0.05, "all methods": {"on_each_member's_sign": {"agree": 8, "disagree": 0}, "on_each_pair's_order": {"agree": 20, "disagree": 2, "too_close_to_tell": 6}}, "HSE06 against r²SCAN": {"on_each_member's_sign": {"agree": 8, "disagree": 0}, "on_each_pair's_order": {"agree": 23, "disagree": 0, "too_close_to_tell": 5}, "mean_difference": 0.419, "mean_absolute_difference_as_percent_of_the_mean_size": 23.9, "mean_absolute_difference_in_changes_between_members_as_percent_of_their_mean_size": 28.2}, "DD-PBE0 against r²SCAN": {"on_each_member's_sign": {"agree": 8, "disagree": 0}, "on_each_pair's_order": {"agree": 23, "disagree": 0, "too_close_to_tell": 5}, "mean_difference": 0.884, "mean_absolute_difference_as_percent_of_the_mean_size": 50.4, "mean_absolute_difference_in_changes_between_members_as_percent_of_their_mean_size": 37.3}, "HISS against r²SCAN": {"on_each_member's_sign": {"agree": 8, "disagree": 0}, "on_each_pair's_order": {"agree": 20, "disagree": 2, "too_close_to_tell": 6}, "mean_difference": 0.965, "mean_absolute_difference_as_percent_of_the_mean_size": 55.0, "mean_absolute_difference_in_changes_between_members_as_percent_of_their_mean_size": 72.9}, "HSE06, relaxed against r²SCAN": {"on_each_member's_sign": {"agree": 8, "disagree": 0}, "on_each_pair's_order": {"agree": 23, "disagree": 0, "too_close_to_tell": 5}, "mean_difference": 0.431, "mean_absolute_difference_as_percent_of_the_mean_size": 24.6, "mean_absolute_difference_in_changes_between_members_as_percent_of_their_mean_size": 24.0}}}]}